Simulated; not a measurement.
{"guest": "Cl", "face": "Ru(10-15)", "about": "Cl in place of Ru, from the face inwards. That bears on whether it gathers at the face of a growing film of Ru, or is buried in it. The face was cut from the crystal with a = 2.71, c = 4.28 Å. It has narrow (0001) terraces, between steps of both close-packed sorts.", "method": "Plane-wave PAW DFT in VASP 6.6.1, with its usual datasets at 450 eV. rev-vdW-DF2 made the structures, from the proposals of the learned potential PET-MAD. RPBE, BEEF-vdW and r²SCAN+rVV10 are single points on those, with all lengths scaled to each one's own lattice. The face is an ideal one, in a small cell with no other defect, and energies are electronic unless they say otherwise. The slab is Ru78, 9.6 Å thick with its lowest 21 atoms held, in a cell of 1.01 nm² by 23.3 Å. Its k-mesh is 2×3 shifted for structures and 3×4 shifted for energies, which are extrapolated from a Gaussian smearing of 0.2 eV, and have a dipole correction. The slab's runs have no spin, and each state was tested for a magnet from one start in rev-vdW-DF2. Against rev-vdW-DF2's, lengths are +0.9% in RPBE, +0.8% in BEEF-vdW, -0.3% in r²SCAN+rVV10. The guest is counted from HCl less ½ H2, in the gas, and the atom that it replaces from solid Ru.", "search": "One Ru atom was replaced in each of 4 of its planes. At each site, PET-MAD relaxed 32 starts up to 1.5 Å off the site, and DFT the lowest one or two that stayed within 2.4 Å of it and left the other atoms on theirs. Any structure in which whole planes of the film had slid was set aside, even if lower, since these values are for the unfaulted film. The guest may be lower between the atoms, on top of the face, or where a neighbour has filled the site, none of which is sought here, and nor is any barrier.", "known_errors": ["Our check against measurements, mostly quoted ones, had only lone atoms in pure metals, with no halogen and only two on a lattice site. It added the interstitials' zero-point energies. For the deepest H's energy against the enthalpy of solution in the bulk, in 14 cases (H), rev-vdW-DF2 was off by a mean 0.11 eV (24% of their mean size), and by 21% in the changes between them, which met our mark. The first figure is 42% in RPBE, 52% in BEEF-vdW and 23% in r²SCAN+rVV10. For the face's state against the deepest, beside the enthalpy of segregation, in 15 cases (C, S, Si and H), rev-vdW-DF2 was off by a mean 0.29 eV (23% of their mean size), and by 56% in the changes between them, which missed our mark. The first figure is 25% in RPBE, 25% in BEEF-vdW and 30% in r²SCAN+rVV10. Those on a lattice site were off by 0.70 eV (50%) and 0.75 eV (79%), against measurements that we had marked beforehand as weak.", "In random samples, the differences between a case's states and tops moved by a mean 0.01 eV (1% of their mean size) and at most 0.10 eV, in 174 cases, with two more k-points each way in rev-vdW-DF2. Lone atoms' formation energies then moved by a mean 0.01 eV (1% of their mean size) and at most 0.14 eV, in 171 cases. The Bader charges' grid wasn't tested.", "Our DFT code, a second code with its own datasets, differed on the energies between states and tops by a mean 0.02 eV (1% of their mean size) and at most 0.14 eV, in 122 cases, and in r²SCAN+rVV10 by a mean 0.02 eV (1% of their mean size) and at most 0.15 eV, in 122 cases. It didn't repeat the formation energies.", "On lattice sites, a larger slab moved those differences in rev-vdW-DF2 by a mean 0.11 eV (13% of their mean size) and at most 0.53 eV, in 18 cases, and the formation energies by a mean 0.09 eV (5% of their mean size) and at most 0.59 eV, in 20 cases.", "Between the atoms, a larger slab moved those differences in rev-vdW-DF2 by a mean 0.08 eV (4% of their mean size) and at most 0.37 eV, in 9 cases, and the formation energies by a mean 0.05 eV (4% of their mean size) and at most 0.20 eV, in 9 cases.", "With three times the starts, on the same potential, 1 of 119 states and 1 of 15 tops were new or over 0.05 eV lower."], "sites": [{"site_under_the_outermost_atoms_Å": 0.0, "the_guest_lies": "beside or over the vacancy, rather than in it", "formation_energy_eV": {"rev-vdW-DF2": -1.29, "RPBE": -0.87, "BEEF-vdW": -1.15, "r²SCAN+rVV10": -1.39, "range": "0.52 eV, 44% of their mean size", "signs": "agree"}, "energy_over_that_at_3.9_Å_eV": {"rev-vdW-DF2": -5.47, "RPBE": -5.62, "BEEF-vdW": -5.55, "r²SCAN+rVV10": -5.85, "range": "0.38 eV, 7% of their mean size", "signs": "agree"}, "in_rev-vdW-DF2": {"move_off_the_site_Å": 2.2, "height_over_the_clean_face's_outermost_atoms_Å": 1.45, "nearest_neighbours_Å": {"Ru": [2.37, 2.43]}, "bader_charge_e": -0.46, "largest_move_of_a_film_atom_Å": 0.1, "it_and_its_neighbours_Å": "Cl 0.00 0.00 1.45; Ru -0.90 -1.64 0.00; Ru 1.09 0.02 -0.72"}}, {"site_under_the_outermost_atoms_Å": 0.8, "the_guest_lies": "beside or over the vacancy, rather than in it", "formation_energy_eV": {"rev-vdW-DF2": 0.08, "RPBE": 0.5, "BEEF-vdW": 0.16, "r²SCAN+rVV10": 0.04, "range": "0.46 eV, 236% of their mean size", "signs": "agree"}, "energy_over_that_at_3.9_Å_eV": {"rev-vdW-DF2": -4.1, "RPBE": -4.26, "BEEF-vdW": -4.24, "r²SCAN+rVV10": -4.42, "range": "0.32 eV, 8% of their mean size", "signs": "agree"}, "in_rev-vdW-DF2": {"move_off_the_site_Å": 2.37, "height_over_the_clean_face's_outermost_atoms_Å": 0.74, "nearest_neighbours_Å": {"Ru": [2.41, 2.43]}, "bader_charge_e": -0.47, "largest_move_of_a_film_atom_Å": 0.08, "it_and_its_neighbours_Å": "Cl 0.00 0.00 0.74; Ru -1.40 1.28 -0.74; Ru 0.95 0.15 -1.48"}}, {"site_under_the_outermost_atoms_Å": 2.3, "the_guest_lies": "in the site", "formation_energy_eV": {"rev-vdW-DF2": 4.04, "RPBE": 4.66, "BEEF-vdW": 4.26, "r²SCAN+rVV10": 4.3, "range": "0.62 eV, 14% of their mean size", "signs": "agree"}, "energy_over_that_at_3.9_Å_eV": {"rev-vdW-DF2": -0.14, "RPBE": -0.09, "BEEF-vdW": -0.14, "r²SCAN+rVV10": -0.16, "range": "0.07 eV, 53% of their mean size", "signs": "agree"}, "in_rev-vdW-DF2": {"move_off_the_site_Å": 0.57, "height_over_the_clean_face's_outermost_atoms_Å": -2.83, "nearest_neighbours_Å": {"Ru": [2.29, 2.29, 2.31]}, "bader_charge_e": -0.41, "largest_move_of_a_film_atom_Å": 0.15, "it_and_its_neighbours_Å": "Cl 0.00 0.00 -2.83; Ru -1.18 -1.56 -4.04; Ru -1.49 1.27 -4.04; Ru 0.98 0.11 -4.93"}}, {"site_under_the_outermost_atoms_Å": 3.9, "the_guest_lies": "in the site", "formation_energy_eV": {"rev-vdW-DF2": 4.19, "RPBE": 4.76, "BEEF-vdW": 4.4, "r²SCAN+rVV10": 4.46, "range": "0.57 eV, 13% of their mean size", "signs": "agree"}, "in_rev-vdW-DF2": {"move_off_the_site_Å": 0.52, "height_over_the_clean_face's_outermost_atoms_Å": -4.38, "nearest_neighbours_Å": {"Ru": [2.32, 2.32, 2.32, 2.81, 2.81]}, "bader_charge_e": -0.42, "largest_move_of_a_film_atom_Å": 0.09, "it_and_its_neighbours_Å": "Cl 0.00 0.00 -4.38; Ru 0.95 0.10 -6.49; Ru -1.50 1.26 -5.62; Ru -1.20 -1.55 -5.62; Ru 2.26 1.64 -4.68; Ru 2.56 -1.12 -4.68"}}], "doubts": ["Some of these results are doubtful; see the notes after them."], "notes_on_the_results": {"doubts": ["The state at 0.8 Å isn't the lowest that was found. A structure with the guest over 2.4 Å from the site lies 0.44 eV lower, in rev-vdW-DF2 on the structures' mesh, and such structures weren't sought for themselves.", "The state at 2.3 Å isn't the lowest that was found. A structure with the guest over 2.4 Å from the site lies 3.58 eV lower, in rev-vdW-DF2 on the structures' mesh, and such structures weren't sought for themselves."]}, "run_times": ["rev-vdW-DF2 single points on a crystal at several volumes in VASP (2 atoms): 370 s on 16 vCPUs (AMD EPYC).", "RPBE single points on a crystal at several volumes in VASP (2 atoms): 45 s on 16 vCPUs (AMD EPYC).", "BEEF-vdW single points on a crystal at several volumes in VASP (2 atoms): 384 s on 16 vCPUs (AMD EPYC).", "r²SCAN+rVV10 single points on a crystal at several volumes in VASP (2 atoms): 132 s on 16 vCPUs (AMD EPYC).", "a search with the learned potential PET-MAD, 5 runs (78 atoms): 61 to 121 s each on 16 vCPUs (AMD EPYC, Intel Xeon).", "rev-vdW-DF2 relaxation of a slab in VASP, with the learned potential PET-MAD choosing the steps, 11 runs (78 atoms): 1,365 to 2,507 s each on 16 vCPUs (AMD EPYC, Intel Xeon).", "rev-vdW-DF2 single point on a slab in VASP, with Bader's charges by critic2, 6 runs (78 atoms): 1,188 to 1,985 s each on 16 vCPUs (AMD EPYC, Intel Xeon).", "RPBE, BEEF-vdW and r²SCAN+rVV10 single points on a slab in VASP, 5 runs (78 atoms): 4,305 to 12,641 s each on 16 vCPUs (AMD EPYC, Intel Xeon).", "rev-vdW-DF2 test for spin in VASP, 5 runs (78 atoms): 2,503 to 5,248 s each on 16 vCPUs (AMD EPYC, Intel Xeon).", "rev-vdW-DF2 relaxation of a molecule, and its single points in four functionals, in VASP, 2 runs (2 atoms): 132 to 182 s each on 16 vCPUs (AMD EPYC)."]}